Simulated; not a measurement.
{"formula": "CoGaSn2Te", "space_group": "P4/mmm", "property": "band gap", "method": {"name": "HSE06, without phonons or spin–orbit coupling, but for the values that name the coupling", "program": "dft", "known_error": "In our tests HSE06 closed several narrow gaps, of up to 0.3 eV, and an optical one of 0.75 eV. A zero can also be false where the real crystal has a lower symmetry."}, "notes": ["The calculation keeps the crystal's symmetry, so it could miss a gap that needs orbitals or charges to order, or atoms to pair."], "structure": {"cell": {"a": 4.98, "c": 4.635}, "sites": [["Co", "1a", 0, 0, 0], ["Ga", "1b", 0, 0, 0.5], ["Sn", "2f", 0, 0.5, 0], ["Te", "1d", 0.5, 0.5, 0.5]], "relaxed_in": "r²SCAN", "starting_structure": "a calculated one from the Alexandria database"}, "values": {"band_gap_eV": 0.0, "band_gap_with_spin_orbit_eV": 0.0}, "ground_state": {"method": "r²SCAN", "program": "dft", "energy_above_hull_meV_per_atom": 139, "band_gap_eV": 0.0, "band_gap_with_spin_orbit_eV": 0.0, "magnetic_order": "none"}, "notes_on_the_results": {"notes": ["The valence and conduction bands overlap, by at least 0.47 eV.", "When HSE06 is made self-consistent with spin–orbit coupling, any gap is still under 0.05 eV."]}, "run_times": {"this_property": ["HSE06 single point with band energies (5 atoms, 128 k-points, bands at 7 k-points): 12 s on 16 vCPUs (AMD EPYC).", "HSE06 single point (5 atoms, 128 k-points): 10 s on 16 vCPUs (AMD EPYC).", "HSE06+SOC single point with band energies (5 atoms, 128 k-points, bands at 3 k-points): 63 s on 16 vCPUs (AMD EPYC).", "Together these used 23 vCPU-minutes."]}}